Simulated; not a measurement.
{"material": "amorphous C₈₃N₉Si₈ at 2.609 g/cm³", "family": "covalent amorphous films", "design": {"base": "C", "second": "N", "second_percent": 9, "third": "Si", "third_percent": 8, "fourth": null, "fourth_percent": 0, "packing": 78}, "nominal_atomic_percent": {"C": 83.0, "N": 9.0, "Si": 8.0}, "method": "One cell of this glass, which learned potentials quenched from the melt and DFT then relaxed. One cell's values scatter about the glass's. Springs hindered gas molecules from forming while it was hot, and where there is Si they also hinder any O from bonding to C or H. The density is an input. So fast a quench leaves far more dangling bonds than a real film has, and the composition may really crystallise or unmix. VASP then calculated the cells in r²SCAN+rVV10 at one k-point, without spin. A cell counts as relaxed if no force is over 0.15 eV/Å. A learned potential proposes how the ions follow a strain or a field, and directions in which it slides are pinned. That can leave one cell's modulus a fifth too high. The moduli are Voigt's averages, an upper bound. Neighbours are counted within 0.4 Å of the sum of their covalent radii but not across four-membered rings, and their means are over the atoms other than hydrogen. The mean bond length averages each kind of bond's median, and leaves out bonds to hydrogen. The formation energy is from the elements' crystals and molecules, whose runs had their own cutoff and k-meshes, with no correction. The electrons' responses are plain r²SCAN's. The spectrum is of independent electrons on a finer mesh, with the empty bands raised by HSE06's shift. The index is at 633 nm, from ε∞ in a finite field, with that spectrum's dispersion. A defect's absorption can pull a cell's index below √ε∞.", "check_against_measurements": {"summary": "Against measurements on deposited films, at their measured densities, this method's mean error, and its root-mean-square error in a change, were: Young's modulus 15% high and 31% (9 cases, and 4 with no value); index 31% high and 76% (10 cases, and 7 with no value); dielectric constant κ 4% low and 23% (13 cases, and 1 with no value). Over amorphous materials of all sorts, they were 1% high and 2% for 50 bond lengths, and 1% high and 13% for 53 coordination numbers. The index did no better than predicting no change. No formation energy or thermal conductivity was compared.", "properties": {"Young's modulus": {"bar": "missed, with an error in a change of 31%, against a bar of 22% and 143% for predicting no change", "least_change_taken_as_resolved": "37%"}, "dielectric constant κ": {"bar": "missed, with an error in a change of 23%, against a bar of 15% and 40% for predicting no change", "least_change_taken_as_resolved": "27%"}, "mean bond length": {"bar": "missed, with an error in a change of 2.7% among films, against a bar of 2% and 22% for predicting no change", "least_change_taken_as_resolved": "4%"}, "mean coordination number": {"bar": "missed, with an error in a change of 13% (15% among films), against a bar of 10% and 69% for predicting no change", "least_change_taken_as_resolved": "17%"}}, "failed": {"refractive index": "an error in a change of 76%, against a bar of 3.5% and 18% for predicting no change"}}, "atoms_in_the_cell": {"C": 81, "N": 8, "Si": 8}, "density_g_per_cm3": 2.609, "youngs_modulus_gpa": 290.185, "mean_coordination": 3.196, "mean_bond_length_angstrom": 1.517, "formation_energy_ev_per_atom": 0.507, "pressure_gpa": 6.486, "bulk_modulus_gpa": 211.868, "shear_modulus_gpa": 114.091, "hse06_gap_between_levels_at_gamma_ev": 0.313, "failures": ["It gave no response to a field. Its gap in r²SCAN is under 0.25 eV, which is too narrow for a finite field."], "structure_from_the_learned_potential": {"cubic_cell_side_angstrom": 9.411, "positions_angstrom": {"C": [[7.413, 2.712, 2.493], [7.474, 7.023, 7.152], [0.464, 1.985, 9.28], [1.024, 5.897, 2.735], [9.001, 4.107, 0.223], [2.466, 9.29, 6.754], [0.183, 0.573, 9.407], [8.482, 8.345, 2.813], [8.521, 5.198, 1.072], [8.725, 7.599, 6.383], [6.533, 4.058, 5.518], [5.162, 4.103, 6.241], [7.554, 8.407, 0.044], [3.757, 5.234, 0.172], [5.928, 0.271, 4.914], [7.232, 0.428, 4.391], [7.275, 1.405, 8.857], [3.835, 4.967, 8.188], [4.989, 0.134, 2.698], [5.412, 7.126, 5.576], [6.198, 4.543, 8.496], [9.264, 6.242, 1.811], [2.544, 0.771, 4.023], [8.091, 1.149, 5.155], [1.634, 5.266, 8.879], [1.891, 1.126, 6.382], [2.284, 5.775, 2.005], [7.085, 5.449, 5.391], [7.382, 9.213, 3.108], [6.308, 1.976, 0.22], [8.991, 3.489, 5.291], [8.308, 5.736, 4.891], [6.971, 6.354, 2.372], [1.063, 2.789, 8.266], [6.502, 6.532, 6.128], [2.634, 8.868, 9.348], [8.2, 7.021, 2.514], [2.536, 5.244, 7.763], [0.46, 8.705, 2.994], [1.637, 2.436, 7.013], [9.105, 2.758, 0.71], [0.71, 4.168, 8.704], [9.152, 4.642, 4.554], [3.311, 8.671, 5.63], [5.296, 7.907, 8.499], [4.758, 3.115, 2.858], [4.004, 3.983, 5.519], [7.201, 1.103, 7.43], [2.529, 0.399, 2.634], [4.723, 5.883, 2.215], [7.674, 1.83, 6.377], [7.178, 5.444, 1.251], [6.28, 9.142, 2.255], [4.58, 8.164, 6.269], [5.184, 2.683, 1.583], [3.631, 0.253, 4.641], [6.639, 9.24, 7.204], [5.103, 8.387, 0.362], [8.244, 0.347, 9.358], [2.981, 8.706, 7.977], [1.339, 9.276, 2.074], [1.226, 9.03, 0.561], [4.233, 8.052, 7.664], [6.342, 8.573, 0.984], [5.726, 9.178, 6.182], [3.789, 8.829, 0.772], [7.908, 3.304, 6.306], [3.448, 5.916, 2.843], [8.756, 2.466, 2.099], [3.643, 6.828, 3.996], [0.883, 4.79, 3.736], [9.028, 6.966, 5.221], [4.874, 5.396, 0.931], [5.721, 6.397, 3.025], [2.457, 5.448, 0.678], [6.113, 5.077, 0.392], [6.781, 8.061, 8.109], [3.763, 0.033, 2.032], [5.088, 4.518, 7.639], [5.03, 6.884, 4.225], [4.866, 0.23, 4.059]], "N": [[4.926, 2.245, 0.285], [6.526, 2.466, 1.518], [1.92, 4.04, 4.155], [0.331, 2.135, 2.84], [8.268, 5.953, 7.767], [1.782, 5.498, 6.609], [1.642, 1.229, 4.946], [2.701, 7.478, 4.72]], "Si": [[6.293, 3.102, 3.861], [9.408, 7.477, 0.265], [0.508, 6.497, 7.565], [3.597, 4.123, 3.748], [2.192, 3.937, 5.944], [1.053, 7.39, 4.095], [7.927, 4.296, 7.96], [0.144, 1.948, 4.492]]}}, "structure_relaxed_by_dft": {"cubic_cell_side_angstrom": 9.411, "positions_angstrom": {"C": [[7.378, 2.672, 2.474], [7.463, 7.004, 7.178], [0.474, 1.997, 9.285], [1.014, 5.942, 2.716], [9.042, 4.106, 0.25], [2.456, 9.266, 6.745], [0.177, 0.596, 9.407], [8.489, 8.351, 2.813], [8.534, 5.177, 1.101], [8.707, 7.597, 6.383], [6.554, 4.028, 5.537], [5.17, 4.077, 6.253], [7.554, 8.42, 0.039], [3.744, 5.232, 0.166], [5.94, 0.273, 4.916], [7.251, 0.427, 4.391], [7.268, 1.402, 8.816], [3.83, 4.919, 8.193], [4.982, 0.14, 2.695], [5.386, 7.083, 5.607], [6.206, 4.495, 8.528], [9.255, 6.254, 1.78], [2.553, 0.794, 4.028], [8.14, 1.11, 5.167], [1.604, 5.35, 8.838], [1.914, 1.142, 6.386], [2.268, 5.837, 1.981], [7.086, 5.434, 5.41], [7.389, 9.221, 3.108], [6.271, 1.914, 0.187], [9.046, 3.511, 5.31], [8.287, 5.744, 4.87], [6.983, 6.313, 2.419], [1.121, 2.804, 8.303], [6.484, 6.498, 6.162], [2.613, 8.869, 9.354], [8.198, 7.019, 2.514], [2.536, 5.262, 7.744], [0.461, 8.739, 3.018], [1.68, 2.437, 7.023], [9.089, 2.763, 0.707], [0.761, 4.158, 8.731], [9.155, 4.661, 4.533], [3.297, 8.646, 5.629], [5.291, 7.897, 8.502], [4.721, 3.101, 2.803], [4.015, 3.956, 5.512], [7.192, 1.103, 7.398], [2.531, 0.435, 2.647], [4.718, 5.906, 2.208], [7.718, 1.813, 6.361], [7.179, 5.399, 1.294], [6.277, 9.156, 2.252], [4.576, 8.161, 6.273], [5.144, 2.658, 1.553], [3.635, 0.24, 4.654], [6.659, 9.221, 7.186], [5.098, 8.426, 0.35], [8.241, 0.365, 9.328], [2.95, 8.67, 7.976], [1.326, 9.314, 2.091], [1.213, 9.04, 0.581], [4.215, 8.029, 7.673], [6.337, 8.628, 0.972], [5.724, 9.174, 6.179], [3.773, 8.854, 0.763], [7.916, 3.285, 6.292], [3.435, 5.968, 2.812], [8.725, 2.462, 2.092], [3.628, 6.791, 4.015], [0.873, 4.829, 3.713], [9.001, 6.969, 5.196], [4.865, 5.394, 0.929], [5.717, 6.374, 3.052], [2.434, 5.515, 0.655], [6.114, 5.029, 0.417], [6.784, 8.05, 8.108], [3.759, 0.046, 2.028], [5.085, 4.469, 7.654], [5.021, 6.82, 4.26], [4.864, 0.237, 4.06]], "N": [[4.891, 2.187, 0.243], [6.49, 2.427, 1.484], [1.927, 4.076, 4.12], [0.333, 2.157, 2.822], [8.285, 5.953, 7.8], [1.799, 5.491, 6.603], [1.668, 1.283, 4.953], [2.692, 7.444, 4.749]], "Si": [[6.27, 3.176, 3.823], [9.379, 7.542, 0.281], [0.508, 6.589, 7.622], [3.605, 4.102, 3.722], [2.175, 3.903, 5.896], [1.037, 7.396, 4.112], [7.933, 4.283, 7.947], [0.159, 1.955, 4.486]]}}, "run_times": ["melt and quenches on learned NEPs in LAMMPS, and an anneal on PET-MAD-S 1.6, 6 runs (97 to 104 atoms): 2,959 to 5,790 s each on 4 vCPUs (AMD EPYC, Intel Xeon).", "r²SCAN+rVV10 relaxation in VASP, 5 runs (97 to 103 atoms): 357 to 554 s each on 16 vCPUs (AMD EPYC, Intel Xeon).", "a step, with no result, 3 runs: 27 to 2,433 s each on 16 vCPUs (AMD EPYC, Intel Xeon).", "r²SCAN+rVV10 elastic constants in VASP, 5 runs (97 to 103 atoms): 531 to 847 s each on 16 vCPUs (AMD EPYC, Intel Xeon).", "HSE06 levels in VASP, 3 runs (97 to 103 atoms): 60 to 75 s each on 16 vCPUs (AMD EPYC).", "r²SCAN optical spectrum in VASP, 3 runs (97 to 103 atoms): 284 to 364 s each on 16 vCPUs (AMD EPYC, Intel Xeon)."]}